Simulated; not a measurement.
{"formula": "WTe2", "space_group": "P-6m2", "property": "relaxed structure and formation energy", "method": {"name": "r²SCAN+rVV10", "program": "our DFT code", "known_error": "On layered crystals in our tests, it missed measured formation enthalpies by 0.08 eV per atom and volumes by 1.9% on average. Its competing phases and elements may have used any of our builds. Put on one zero, their energies agreed within 0.13 meV per atom in nine of ten, but about one magnetic run in fifty ended in another state."}, "notes": ["A learned potential took the relaxation's first steps, and DFT finished it. No distortion of lower symmetry was looked for, except any that an order of spins or orbitals brings, so the crystal may be unstable against one.", "The values with spin–orbit coupling rest on a further run, with no atom moved. All the others leave it out. In our tests on six compounds, our DFT code and VASP differed by 0.01 eV per atom on average in the coupling's effect on the formation energy.", "The hull is built from a list of measured and predicted phases of these elements, in the same method. Most of those were relaxed by a learned potential and then loosely by DFT, which in a few left the potential's cell as it was.", "In our tests the cohesive energies of 22 transition metals missed by 0.4 eV per atom on average, and a compound carries its elements' errors in proportion.", "The formation energy is relative to bcc W and trigonal Te.", "Without spin–orbit coupling, a narrow gap in r²SCAN+rVV10 of a compound of Sb, Te, Hg or Tl can be too wide as well as too narrow.", "With spin–orbit coupling a gap in r²SCAN+rVV10 is usually too narrow, so it needn't be nearer the real one than the gap without."], "caution": "Some of these results are doubtful; see the notes after them.", "structure": {"cell": {"a": 3.535, "c": 7.843}, "sites": [["W", "1a", 0, 0, 0], ["Te", "2h", "1/3", "2/3", 0.2296]], "relaxed_in": "r²SCAN+rVV10", "before_relaxation": {"source": "a calculated one from the Alexandria database", "space_group": "P-6m2", "cell": {"a": 3.556, "c": 8.326}, "sites": [["W", "1a", 0, 0, 0], ["Te", "2h", "1/3", "2/3", 0.2182]]}}, "values": {"formation_energy_eV_per_atom": -0.05, "energy_above_hull_meV_per_atom": 65, "cohesive_energy_eV_per_atom": 4.52, "band_gap_eV": 1.13, "gap_is_direct": false, "least_direct_gap_eV": 1.15, "density_g_per_cm3": 8.59, "volume_Å3_per_atom": 28.29, "magnetic_order": "none", "formation_energy_with_spin_orbit_eV_per_atom": -0.019, "band_gap_with_spin_orbit_eV": 0.76, "least_direct_gap_with_spin_orbit_eV": 0.8, "dimensions_of_bonding": 2, "is_polar": false, "nearest_neighbours_Å": {"W–Te": 2.72}, "neighbours": {"W": "6 Te at 2.72 Å and 6 W at 3.53 Å [WTe₆ trigonal prism]", "Te": "3 W at 2.72 Å"}, "lowest_mixture_of_other_formulas": [{"formula": "W3Te4", "space_group": "R-3", "share_of_atoms": 0.778, "formation_energy_eV_per_atom": -0.055, "structure_is_by_analogy": true}, {"formula": "Te", "share_of_atoms": 0.222}], "energy_above_that_mixture_meV_per_atom": -7}, "measured": ["Measured on WTe2 (1T' monolayer, Pmn21): band gap 0.06 eV (monolayer, film, ARPES).", "Measured on WTe2 (1T' monolayer, Pmn21): band gap 0.06 eV (monolayer, film, doped, ARPES).", "Measured on WTe2 (1T', 6-layer polytype): band gap 0.06 eV (quantum spin Hall monolayer on bilayer graphene/6H-SiC, scanning tunneling spectroscopy).", "Measured on WTe2 (Pmn21): density 9.4 g/cm³.", "Measured on WTe2 (Pmn21): density 9.43 g/cm³.", "Measured on WTe2 (Pmn21): formation enthalpy -38 kJ/mol (single crystal, 298.15 K, fluorine combustion calorimetry)."], "notes_on_the_results": {"notes": ["In a separate calculation of its elastic constants at 0 K, a strain lowered the structure's energy, so it came out mechanically unstable. These values are for it undistorted.", "Through its 6 Te, W shares edges with 6 W.", "The strongest bonds, judged by their lengths, form layers, and the shortest contact between those is Te–Te at 4.24 Å.", "The crystal lies 65 meV per atom above another structure of this formula, one from the Materials Project in space group Pmn2_1. That structure has a formation energy of −0.115 eV per atom and 26.3 Å³ per atom, and is listed with 12 atoms in its primitive cell. On its own mesh of k-points, that structure's gap is zero in r²SCAN+rVV10. The Materials Project or the COD lists a sample in that space group.", "No moments survive from a start with parallel spins.", "The band gap is indirect, from H to a point near k = (0.21, 0.18, 0). The least direct gap lies at H. Here k is in the reciprocal axes of the conventional cell."]}, "run_times": {"relaxation_and_ground_state": ["The learned potential PET-MAD, first guess at the structure, which DFT may not use (3 atoms): 9 s on 4 vCPUs (Intel Xeon).", "Our DFT code, r²SCAN+rVV10 single point, 2 runs (3 atoms): 4 s (108 k-points) and 7 s (147 k-points, spin-polarised) on 4 vCPUs (AMD EPYC).", "Our DFT code, r²SCAN+rVV10 relaxation, 2 runs (3 atoms): 10 s (147 k-points, 7 steps) and 12 s (605 k-points, 4 steps) on 4 vCPUs (AMD EPYC).", "Our DFT code, r²SCAN+rVV10 single point with band energies, 2 runs (3 atoms, 147 k-points): 6 s (bands at 13 k-points) and 8 s (bands at 78 k-points) on 4 vCPUs (AMD EPYC).", "Our DFT code, r²SCAN+rVV10+SOC single point with band energies (3 atoms, 108 k-points, bands at 11 k-points): 5 s on 4 vCPUs (AMD EPYC).", "Our DFT code, r²SCAN+rVV10+SOC single point with band energies (3 atoms, 108 k-points, with a search for the band edges over many further k-points): 5 s on 16 vCPUs (AMD EPYC).", "Together these used 5.4 vCPU-minutes."]}}